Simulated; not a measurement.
{"film": "Ir", "face": "Ir(111)", "precursor": "Ir(acac)(CO)2", "co_reactants": ["O2", "H2"], "abbreviations": {"Hacac": "acetylacetone (enol), C5H8O2", "acac": "acetylacetonate, C5H7O2"}, "about": "A calculated cycle of thermal atomic layer deposition (ALD), in growth on one face of the film itself, so it says nothing of nucleation on another material. Its values are calculated, and use a measurement only where they say so. The precursor and the process may never have been tried, and volatility wasn't calculated. * marks an adsorbed species, (g) a gas and (s) a solid. Formulas show which atoms are joined, and no multiple bonds.", "caveat": "In rev-vdW-DF2's tests of this slab with Cl, CO and an adatom, a finer k-mesh than the energies' moved an energy of adsorption by up to 0.02 eV (1.0%), a wider cell (where the site was the same) by 0.05 eV (2.3%), and more held layers by 0.06 eV (2.9%), where the percentages are of those energies' mean size.", "series": ["Thermal ALD on Ir(111) with O2 and then H2, in which the metal's precursor changes", "Thermal ALD on Ir(111) from Ir(acac)(CO)2, in which the co-reactant changes", "Thermal ALD from Ir(acac)(CO)2 and O2 and then H2, in which the film or its face changes"], "conditions": "Ir(acac)(CO)2 at 10 Pa for 2 s, then O2 at 100 Pa for 10 s, then H2 at 100 Pa for 10 s, each followed by 5 s in vacuum.", "method": {"slab": "The slab was cut from the crystal at rev-vdW-DF2's lattice (a = 3.859 Å), and is 11.1 Å thick, with its lowest 67% of atoms held.", "dft": "Plane-wave PAW DFT in our DFT code. Each adsorbed fragment and each step was calculated alone on a slab about 11 to 14 Å wide. Learned potentials proposed poses and paths, and rev-vdW-DF2 gave the structures and the adsorbates' harmonic vibrations. r²SCAN+rVV10, optB88-vdW and RPBE are single points on those. optB88-vdW is close kin to rev-vdW-DF2, so their agreement shows little. RPBE has no dispersion, and can leave a molecule unbound on those structures, which acts as a false barrier to its landing, so its kinetics means little for bulky precursors.", "network": "The steps were listed by rule: the loss of each ligand, the scissions of small fragments, chosen transfers of H and of ligands, and the ways to volatile products. A step outside that list may be faster. A metal complex or silane that any of our cycles doses is taken only in the pose in which it lands, even where a step makes it on the face. Some have a form that is lower by 0.2 to about 2 eV, so such a step can be far too slow. A larger ligand breaks down only by the one or two routes that a rough search with the learned potential PET-MAD found easiest, and takes H in one order. That choice matters: for one Ru precursor, adding other cycles' carbon fragments cut the growth 7 to 600 times, and the precursor's own deposition thousands of times.", "rates": "Harmonic transition-state theory, on the adsorbates' own modes less a saddle's lowest, with those under 50 cm⁻¹ raised to that, and ideal gases with their full entropy. There's no tunnelling, and equivalent paths count once. Diffusion and a molecule's landing in its adsorbed state are assumed to have no barrier. An atom joins or leaves a solid, with no barrier, as a bare adatom. On a flat face a lone one usually lies well above the solid, so the last ligand may leave more easily at a real step or island. A metal atom can also do so with one of the face's O, as at a kink, and in a further run with one halogen. Either can give etching, which may or may not be real. Where DFT's layers of a compound film's own elements, or of Al or Zn, gather into islands, atoms also pass straight between those and the solids, which can speed etching as well as growth, though a step's values are a lone adatom's. Other atoms first have to leave theirs.", "simulation": "Our own mean-field rate equations, with 15 sites a nm² and nothing fitted to measurements, ran from the clean face for up to 100 cycles. Residues can go on building up for thousands, so even a growth that isn't marked as still changing may later fall, or stop. By-products never return, one with a metal, Si or B but no C or H leaves no faster than its vapour pressure in that functional allows (where it isn't also a reactant, and the calculated solids and 100 Pa of O2 can make it up; RPBE's is often many powers of ten above the others', and can give false etching), and the face keeps its structure. In a cycle, residues stay on top and block the face, and a solid that their chemical potentials favour is only noted. The precursor was also run by itself, on the steps that all its cycles on this face share, and once more with its metal's carbides, nitrides, oxides and phosphides free to grow and one atomic layer of the film within reach. Any carbon of its own can also become graphite, with no barrier, in a third such run, and in no other. In those three its own O, and its N except on a nitride, are crowded as its other fragments are. No other solid has a surface of its own, so the model can miss the growth of an oxide that ends a real window. The cycles ended sooner only where they repeated exactly, or were very slow to integrate. Any others are marked as still changing if their deposit varied by over 5% plus 0.005 atoms a nm² in the last 30, unless they swing. A swing's mean can depend on the time steps. Bare foreign adatoms that are under 1e-20 a site name no solid, unless the face also holds islands of them, or bare carbon chains.", "crowding": "A fragment's binding weakens as in DFT's layers of it, or of one with the same two or more atoms other than H, and steeply beyond the densest, which a small cell can make too sharp for a large ligand. Any other, and NH3, is raised by the layer's spreading pressure times its van der Waals footprint, and if it's volatile by at most its binding. Any attraction in DFT's layers is left out, unless single atoms gather into islands. A gas with a calculated vapour pressure counts as volatile above 1e-4 Pa, a sharp switch that can itself start or stop the growth. Only this cycle's own layers lend their curves, so another cycle on this face may crowd the same fragment differently. A molecule that may lie on top of the layer takes almost no room, so one that evaporates slowly can pile up past a layer. A metal complex's saddle is raised as its reactants are, and any other by the mean of its two sides. There are no hydrogen bonds between unlike species, so NH3 and H2O are hindered too much. In 5678 of our rev-vdW-DF2 calculations of a fragment or a saddle in a layer of another, made after this rule was chosen, the mean rise was 0.52 eV, and 0.80 eV by this rule, whose mean error was 0.50 eV (77% of the rises' mean size). 40% of those layers were of O, CO, Cl or F, and 75% on pure metals. A full layer can jam, since a step's products need their whole size in it, which can give a false lack of growth. Growth can be very sensitive to those sizes: making one residue 7% smaller cut one cycle's a hundredfold, and giving fragments that differ only in H their own sizes, in place of one, moved some onsets by over 200 K, in several functionals alike. The model also assumes that H crowds only H, that bare metal atoms crowd only each other, that a co-reactant's own O, N, halogen, Si, B, Al or Zn species crowd only each other (but for O beside a halide or oxide precursor), and that all the rest crowd each other. In DFT's layers those groups do crowd each other. The assumption stands in for a real layer's defects and for reactions on top of it, so the groups' amounts can add up to more than a real face holds. One further run has a single group. Where a layer was calculated in two cells, and its lone fragment binds more strongly in the wider one than in the narrower, that gain is left out, as is any smaller repulsion."}, "checks_against_measurements": ["This model missed our pass mark against published processes (70% of each outcome right, and temperatures within 50 K, better than guessing their median and 75% in order). So did an earlier version, whose cases guided its changes. It ran at its own doses, on flat faces, and is fitted to no case, but wasn't built blind to any. Growth counted, self-limited or not, at any temperature that the paper tried, unless one foreign solid stayed favoured. The figures are rev-vdW-DF2's. Its new cases are too few for a pass. Of 6 processes that grew the metal, it grew it in 3, but all of those are just old cases with one more dose. In 6 that grew an oxide or a nitride, it grew no metal, but nothing else either. For 7 precursors, its temperatures of decomposition were a mean 219 K from the published ones (42% of the absolute temperature; +162 K with its sign), or 120 K (23%; +40 K) if their carbon can become graphite, against 85 K for guessing their median. Many of the published ones are only upper bounds, and one is disputed. On the old cases, which are no test of the changes, it grew the metal in 19 of the 24 that did (RPBE in 4, and rev-vdW-DF2 in 2 if every adsorbate crowds every other), and wrongly in 3 of the 11 that didn't. It was off by 78 K (16%; +58 K) in 18 lowest reported temperatures of growth, against 47 K for guessing, and by 267 K (50%; +255 K) in 8 of decomposition, or 126 K (24%; +37 K) with graphite, against 86 K. Temperatures outside 50 to 650 °C count as those ends, and without graphite 9 of the 15 precursors didn't decompose below 650 °C. Most of the processes that grew the metal burn the ligands of Ru, Rh or Ir, and none confirms the model's growth from a chloride, or of a silicide or an aluminide.", "Against the tabulated enthalpies of 26 whole reactions of 12 precursors (halides, carbonyls and RuO₄), for each molecule of precursor, the mean absolute error was 1.57 eV (47% of the mean size) in rev-vdW-DF2, 1.59 (47%) in r²SCAN+rVV10, 1.94 (57%) in optB88-vdW and 1.76 (52%) in RPBE. Every one was too far uphill in every method, so the methods' spread doesn't show this error. VASP repeated three of them in all but RPBE, and was a further 0.05 to 0.36 eV uphill (2% to 13% of the error). In rev-vdW-DF2, 93 differences between them of over 0.3 eV (5.1 on average) were 15% off, and 95% had the right sign. So rev-vdW-DF2 missed our pass mark (0.5 eV and 15%). For 3 that burn two precursors' ligands, the mean absolute error was 5.53 eV (8.9% of the mean size) in rev-vdW-DF2, 4.46 (7.1%) in r²SCAN+rVV10, 5.67 (9.1%) in optB88-vdW and 4.88 (7.8%) in RPBE. So rev-vdW-DF2 missed our pass mark (the same).", "Against 15 barriers of small molecules on Ru, Rh, Ir and NiAl, derived from measurements (three are those of functionals that match molecular beams, one of them RPBE), the mean absolute error was 0.41 eV (46% of the mean size) in rev-vdW-DF2, 0.50 (55%) in r²SCAN+rVV10, 0.35 (39%) in optB88-vdW and 0.16 (18%) in RPBE. On average rev-vdW-DF2 put the 7 from the gas 0.56 eV (77%) too low, the 5 splittings on the surface 0.29 eV (31%) too low and the 3 recombinations 0.28 eV (22%) too high. In rev-vdW-DF2, 29 differences between them of over 0.2 eV (0.87 on average) were 58% off, and 86% had the right sign. So rev-vdW-DF2 missed our pass mark (0.2 eV and 25%, with differences under 50% off and 85% right in sign). RPBE met it. Trends between faces are barely tested. No measured case had a halogen, a precursor or a large ligand, or was on Mo or a silicide.", "Against 9 binding energies of H, O and small molecules on Ru, Rh and Ir, derived from measurements, the mean absolute error was 0.33 eV (29% of the mean size) in rev-vdW-DF2, 0.49 (43%) in r²SCAN+rVV10, 0.33 (29%) in optB88-vdW and 0.29 (25%) in RPBE. In rev-vdW-DF2, all of them were too strong. RPBE's error is mostly that of NH₃ and two alkanes, which it binds too weakly or not at all. In rev-vdW-DF2, 7 differences between them of over 0.2 eV (0.61 on average) were 25% off, and 100% had the right sign. So rev-vdW-DF2 missed our pass mark (0.2 eV and 25%, with differences under 50% off and 85% right in sign). Trends between faces are barely tested. No measured case had a halogen, a precursor or a large ligand, or was on Mo or a compound."], "this_network": {"fragments": 61, "steps": {"with a saddle": 119, "with an estimated top": 3, "left out for want of a value": 1}, "layers": 11, "left_out": ["CH3CH* + O* → CH3C* + OH*"]}, "how_steps_are_given": "Each functional's list is the reaction energy and the barrier (electronic, in eV), and log10 of the rate constant per second at 200, 300 and 400 °C. All are for the bare face, and count from reactants that lie apart, so crowding changes them. A rate is the constant times each reactant's coverage, and a landing's is for one site at its dose's pressure. The bonds and the prefactor are rev-vdW-DF2's, and the prefactor goes with the electronic barrier at 300 °C. The lists of fastest steps rank only scissions, chosen transfers and desorption, and not additions or most other reverse steps, which may be faster.", "cycle": {"simulation": "rev-vdW-DF2's at 225 °C", "outcome": "self-limited growth", "its last cycle's balance for each Ir atom, to two figures, without traces but with side reactions, which an endless supply of gas can make huge": "Ir(acac)(CO)2(g) + 1.7 H2(g) + 6 O2(g) → Ir(s) + 3.8 CO2(g) + 3.2 CO(g) + 5.2 H2O(g)", "route": "One closed route along that cycle's net flows, for one unit of Ir. Others run beside it, so its net reaction needn't be the balance. On balance this route takes up no H2.", "net": {"reaction": "Ir(acac)(CO)2(g) + 19/4 O2(g) → Ir(s) + 3 CO2(g) + 4 CO(g) + 7/2 H2O(g)", "electronic energy, and free energy at 200, 300 and 400 °C with each gas at 1 bar, in eV": {"rev-vdW-DF2": [-15.82, -19.28, -19.96, -20.63], "r²SCAN+rVV10": [-15.35, -18.8, -19.48, -20.16], "optB88-vdW": [-15.83, -19.28, -19.96, -20.64], "RPBE": [-15.87, -19.33, -20.01, -20.68]}, "agreement": "The functionals agree on the sign at 300 °C, where they differ by up to 0.53 eV, or 3% of its mean size.", "by_other_methods": {"about": "Enthalpy at 298 K, partly from measurement. The gases and the solid's free atoms are in each method, in Gaussians, with rev-vdW-DF2's vibrations. The atoms condense by their elements' measured enthalpies of sublimation (CRC Handbook, 2000), and a compound forms from its elements in rev-vdW-DF2. It has no spin–orbit coupling, whose lowering of a heavy atom would put deposition further downhill. No rate or simulation uses it. Against the tabulated enthalpies of 12 reductions of gaseous halides and oxides by H₂, the mean absolute error was 0.46 eV (20% of the mean size) in ωB97M-V, 0.55 (23%) in ωB97M(2) and 0.35 (15%) in CCSD(T). So ωB97M-V missed our pass mark (0.5 eV and 15%). On the 26 reactions by which the slabs' methods were checked, the mean absolute error was 0.72 eV (21% of the mean size) in ωB97M-V, 0.85 (25%) in ωB97M(2) and 0.32 (9.4%) in CCSD(T). On the 3 that burn ligands, the mean absolute error was 1.68 eV (2.7% of the mean size) in ωB97M-V, 1.68 (2.7%) in ωB97M(2) and 0.32 (2.1%) in CCSD(T) (on the 1 that gave a value). No scored case had Rh or Ir.", "enthalpy_at_25_°C_eV": {"CCSD(T)": -18.55, "ωB97M-V": -18.27, "ωB97M(2)": -17.64}}}, "doses": [{"dose": "Ir(acac)(CO)2", "sum": "Ir(acac)(CO)2(g) → Ir(s) + 4 CO(g) + 2 H2(g) + 3 CH*", "steps": [{"step": "Ir(acac)(CO)2(g) → Ir(acac)(CO)2*", "rev-vdW-DF2": [-2.99, 0.0, 3.6, 3.6, 3.6], "r²SCAN+rVV10": [-3.57, 0.0, 3.6, 3.6, 3.6], "optB88-vdW": [-3.0, 0.0, 3.6, 3.6, 3.6], "RPBE": [-0.96, 0.0, 3.6, 3.6, 3.6]}, {"step": "Ir(acac)(CO)2* → Ir(acac)(CO)* + CO*", "rev-vdW-DF2": [-0.07, 0.42, 7.6, 8.3, 8.8], "r²SCAN+rVV10": [-0.07, 0.35, 8.3, 8.9, 9.4], "optB88-vdW": [-0.08, 0.45, 7.3, 8.1, 8.6], "RPBE": [-0.33, 0.79, 3.7, 5.1, 6.1], "bonds_at_the_saddle": "Ir–C 2.91 Å", "log10_prefactor": 12.0}, {"step": "Ir(acac)(CO)* → Ir(CO)* + acac*", "rev-vdW-DF2": [0.37, 0.75, 4.7, 6.1, 7.0], "r²SCAN+rVV10": [0.31, 0.64, 6.0, 7.1, 7.8], "optB88-vdW": [0.47, 0.78, 4.4, 5.8, 6.8], "RPBE": [0.86, 1.25, -0.5, 1.7, 3.3], "bonds_at_the_saddle": "Ir–O 2.97 Å", "log10_prefactor": 12.7}, {"step": "acac* → CH3C(CH)O* + CH3CO*", "rev-vdW-DF2": [-0.71, 0.39, 9.1, 9.8, 10.3], "r²SCAN+rVV10": [-0.8, 0.41, 9.0, 9.7, 10.2], "optB88-vdW": [-0.7, 0.37, 9.3, 10.0, 10.4], "RPBE": [-0.94, 0.36, 9.5, 10.1, 10.6], "bonds_at_the_saddle": "C–C 2.10 Å", "log10_prefactor": 13.2}, {"step": "CH3C(CH)O* → CH3CO* + CH*", "rev-vdW-DF2": [-0.5, 0.61, 6.7, 7.7, 8.4], "r²SCAN+rVV10": [-0.59, 0.6, 6.7, 7.8, 8.5], "optB88-vdW": [-0.45, 0.69, 5.8, 7.0, 7.8], "RPBE": [-0.42, 0.76, 5.1, 6.4, 7.3], "bonds_at_the_saddle": "C–C 1.77 Å", "log10_prefactor": 13.1}, {"step": "CH3CO* → CH2CO* + H*", "times": "2", "rev-vdW-DF2": [0.23, 0.95, 3.2, 4.7, 5.8], "r²SCAN+rVV10": [0.11, 0.88, 3.9, 5.4, 6.4], "optB88-vdW": [0.33, 1.08, 1.8, 3.5, 4.8], "RPBE": [0.49, 1.19, 0.6, 2.6, 4.0], "bonds_at_the_saddle": "C–H 1.48 Å", "log10_prefactor": 13.1}, {"step": "CH2CO* → CHCO* + H*", "times": "2", "rev-vdW-DF2": [-0.23, 0.38, 10.8, 11.3, 11.7], "r²SCAN+rVV10": [-0.17, 0.45, 10.1, 10.7, 11.2], "optB88-vdW": [-0.22, 0.42, 10.3, 10.9, 11.4], "RPBE": [-0.35, 0.26, 12.1, 12.4, 12.6], "bonds_at_the_saddle": "C–H 1.43 Å", "log10_prefactor": 14.7}, {"step": "CHCO* → CO* + CH*", "times": "2", "rev-vdW-DF2": [-1.31, 0.41, 9.4, 10.1, 10.6], "r²SCAN+rVV10": [-1.49, 0.37, 9.9, 10.5, 10.9], "optB88-vdW": [-1.3, 0.44, 9.2, 9.9, 10.4], "RPBE": [-1.37, 0.39, 9.6, 10.3, 10.8], "bonds_at_the_saddle": "C–C 1.66 Å", "log10_prefactor": 13.7}, {"step": "Ir(CO)* → Ir* + CO*", "rev-vdW-DF2": [0.11, 0.48, 7.4, 8.2, 8.8], "r²SCAN+rVV10": [0.08, 0.45, 7.6, 8.4, 9.0], "optB88-vdW": [0.12, 0.52, 6.9, 7.9, 8.5], "RPBE": [0.26, 0.73, 4.7, 6.0, 7.0], "bonds_at_the_saddle": "Ir–C 2.27 Å", "log10_prefactor": 12.4}, {"step": "CO* → CO(g)", "times": "4", "rev-vdW-DF2": [2.18, 2.18, -6.5, -2.7, 0.0], "r²SCAN+rVV10": [2.43, 2.43, -9.2, -4.8, -1.8], "optB88-vdW": [2.13, 2.13, -6.0, -2.3, 0.4], "RPBE": [1.8, 1.8, -2.5, 0.7, 2.9], "log10_prefactor": 16.5}, {"step": "2 H* → H2*", "times": "2", "rev-vdW-DF2": [0.96, 1.01, 4.0, 6.0, 7.3], "r²SCAN+rVV10": [1.18, 1.19, 2.2, 4.4, 6.0], "optB88-vdW": [0.88, 0.95, 4.7, 6.5, 7.8], "RPBE": [0.77, 0.93, 4.9, 6.7, 7.9], "bonds_at_the_saddle": "H–H 0.76 Å", "log10_prefactor": 14.9}, {"step": "H2* → H2(g)", "times": "2", "rev-vdW-DF2": [0.05, 0.05, 11.1, 11.0, 11.0], "r²SCAN+rVV10": [0.06, 0.06, 11.0, 10.9, 10.9], "optB88-vdW": [0.06, 0.06, 11.0, 10.9, 10.9], "RPBE": [-0.02, 0.0, 11.8, 11.6, 11.5], "log10_prefactor": 11.4}, {"step": "Ir* → Ir(s)", "reaction_energy_eV": {"rev-vdW-DF2": -1.83, "r²SCAN+rVV10": -1.93, "optB88-vdW": -1.73, "RPBE": -1.72}}]}, {"dose": "O2", "sum": "19/4 O2(g) + 3 CH* → 3 CO2(g) + 3/2 H2O(g) + 2 O*", "steps": [{"step": "O2(g) → O2*", "times": "19/4", "rev-vdW-DF2": [-1.59, 0.0, 5.2, 5.1, 5.1], "r²SCAN+rVV10": [-1.55, 0.0, 5.2, 5.1, 5.1], "optB88-vdW": [-1.61, 0.0, 5.2, 5.1, 5.1], "RPBE": [-0.87, 0.0, 5.2, 5.1, 5.1]}, {"step": "O2* → 2 O*", "times": "19/4", "rev-vdW-DF2": [-2.37, 0.13, 11.9, 12.1, 12.3], "r²SCAN+rVV10": [-2.57, 0.22, 10.9, 11.3, 11.6], "optB88-vdW": [-2.37, 0.1, 12.2, 12.4, 12.5], "RPBE": [-2.16, 0.13, 11.8, 12.1, 12.2], "bonds_at_the_saddle": "O–O 1.68 Å", "log10_prefactor": 13.2}, {"step": "CH* + O* → HCO*", "times": "3", "rev-vdW-DF2": [0.29, 1.7, -4.9, -1.7, 0.5], "r²SCAN+rVV10": [0.35, 1.84, -6.3, -2.9, -0.5], "optB88-vdW": [0.21, 1.69, -4.7, -1.6, 0.6], "RPBE": [0.12, 1.67, -4.5, -1.4, 0.8], "bonds_at_the_saddle": "C–O 1.88 Å", "log10_prefactor": 13.2}, {"step": "HCO* → CO* + H*", "times": "3", "rev-vdW-DF2": [-1.07, 0.51, 8.8, 9.6, 10.2], "r²SCAN+rVV10": [-1.16, 0.61, 7.7, 8.8, 9.5], "optB88-vdW": [-1.07, 0.5, 8.9, 9.7, 10.3], "RPBE": [-1.24, 0.36, 10.4, 10.9, 11.3], "bonds_at_the_saddle": "C–H 1.18 Å", "log10_prefactor": 14.1}, {"step": "CO* + O* → CO2*", "times": "3", "rev-vdW-DF2": [0.8, 1.28, -0.9, 1.5, 3.2], "r²SCAN+rVV10": [0.99, 1.42, -2.3, 0.4, 2.2], "optB88-vdW": [0.75, 1.3, -1.0, 1.4, 3.0], "RPBE": [0.36, 1.35, -1.5, 1.0, 2.7], "bonds_at_the_saddle": "O–C 1.76 Å", "log10_prefactor": 12.8}, {"step": "CO2* → CO2(g)", "times": "3", "rev-vdW-DF2": [0.17, 0.17, 12.3, 12.5, 12.6], "r²SCAN+rVV10": [0.26, 0.26, 11.4, 11.7, 11.9], "optB88-vdW": [0.22, 0.22, 11.8, 12.0, 12.2], "RPBE": [-0.1, 0.0, 13.0, 13.1, 13.1], "log10_prefactor": 14.0}, {"step": "H* + O* → OH*", "times": "3", "rev-vdW-DF2": [0.26, 1.18, 1.0, 3.1, 4.6], "r²SCAN+rVV10": [0.29, 1.33, -0.6, 1.8, 3.5], "optB88-vdW": [0.25, 1.21, 0.7, 2.9, 4.4], "RPBE": [0.2, 1.17, 1.1, 3.2, 4.7], "bonds_at_the_saddle": "O–H 1.43 Å", "log10_prefactor": 13.5}, {"step": "2 OH* → H2O* + O*", "times": "3/2", "rev-vdW-DF2": [-0.49, 0.0, 13.0, 13.1, 13.1], "r²SCAN+rVV10": [-0.47, 0.0, 13.0, 13.1, 13.1], "optB88-vdW": [-0.48, 0.0, 13.0, 13.1, 13.1], "RPBE": [-0.58, 0.0, 13.0, 13.1, 13.1], "bonds_at_the_saddle": "O–H 1.23 Å, H–O 1.20 Å", "log10_prefactor": 13.1}, {"step": "H2O* → H2O(g)", "times": "3/2", "rev-vdW-DF2": [0.53, 0.53, 10.0, 10.8, 11.3], "r²SCAN+rVV10": [0.7, 0.7, 8.2, 9.3, 10.1], "optB88-vdW": [0.52, 0.52, 10.1, 10.9, 11.4], "RPBE": [0.08, 0.08, 13.0, 13.1, 13.1], "log10_prefactor": 15.5}]}, {"dose": "H2", "sum": "2 H2(g) + 2 O* → 2 H2O(g)", "steps": [{"step": "H2(g) → H2*", "times": "2", "rev-vdW-DF2": [-0.05, 0.0, 5.8, 5.7, 5.7], "r²SCAN+rVV10": [-0.06, 0.0, 5.8, 5.7, 5.7], "optB88-vdW": [-0.06, 0.0, 5.8, 5.7, 5.7], "RPBE": [0.02, 0.02, 5.8, 5.7, 5.7]}, {"step": "H2* → 2 H*", "times": "2", "rev-vdW-DF2": [-0.96, 0.06, 10.7, 10.8, 10.9], "r²SCAN+rVV10": [-1.18, 0.0, 11.3, 11.3, 11.3], "optB88-vdW": [-0.88, 0.07, 10.6, 10.7, 10.8], "RPBE": [-0.77, 0.16, 9.6, 9.9, 10.1], "bonds_at_the_saddle": "H–H 0.76 Å", "log10_prefactor": 11.3}, {"step": "H* + O* → OH*", "times": "2", "values": "as above"}, {"step": "OH* + H* → H2O*", "times": "2", "rev-vdW-DF2": [-0.23, 0.56, 7.7, 8.6, 9.3], "r²SCAN+rVV10": [-0.18, 0.68, 6.4, 7.5, 8.4], "optB88-vdW": [-0.23, 0.57, 7.5, 8.5, 9.2], "RPBE": [-0.38, 0.49, 8.4, 9.3, 9.8], "bonds_at_the_saddle": "O–H 1.48 Å", "log10_prefactor": 13.6}, {"step": "H2O* → H2O(g)", "times": "2", "values": "as above"}]}]}, "competing_reactions": {"fastest_steps_of_each_reactant_and_ligand": {"Ir(acac)(CO)2*": [{"step": "Ir(acac)(CO)2* → Ir(acac)(CO)* + CO*", "values": "as above"}, {"step": "Ir(acac)(CO)2* → Ir(CH3C(O)CC(CH3)O)(CO)2* + H*", "rev-vdW-DF2": [-0.22, 1.02, 3.0, 4.6, 5.7], "r²SCAN+rVV10": [-0.32, 0.99, 3.4, 4.9, 6.0], "optB88-vdW": [-0.03, 1.22, 0.9, 2.8, 4.2], "RPBE": [0.31, 1.53, -2.5, 0.1, 1.9], "bonds_at_the_saddle": "C–H 1.48 Å", "log10_prefactor": 13.6}, {"step": "Ir(acac)(CO)2* → Ir(CO)2* + acac*", "note": "Its top is the highest of several saddles.", "rev-vdW-DF2": [0.35, 1.16, 0.5, 2.6, 4.1], "r²SCAN+rVV10": [0.35, 1.17, 0.5, 2.6, 4.0], "optB88-vdW": [0.43, 1.21, 0.0, 2.2, 3.7], "RPBE": [0.48, 1.47, -2.7, -0.1, 1.8], "bonds_at_the_saddle": "Ir–O 2.51 Å", "log10_prefactor": 12.8}, {"step": "Ir(acac)(CO)2* → Ir(acac)(CO)2(g)", "rev-vdW-DF2": [2.99, 2.99, -12.9, -7.4, -3.6], "r²SCAN+rVV10": [3.57, 3.57, -19.0, -12.5, -7.9], "optB88-vdW": [3.0, 3.0, -13.0, -7.5, -3.7], "RPBE": [0.96, 0.96, 8.7, 10.4, 11.5], "log10_prefactor": 18.9}], "O2*": [{"step": "O2* → 2 O*", "values": "as above"}, {"step": "O2* → O2(g)", "rev-vdW-DF2": [1.59, 1.59, 0.3, 3.2, 5.1], "r²SCAN+rVV10": [1.55, 1.55, 0.8, 3.6, 5.5], "optB88-vdW": [1.61, 1.61, 0.2, 3.0, 5.0], "RPBE": [0.87, 0.87, 8.0, 9.5, 10.5], "log10_prefactor": 17.2}], "H2*": [{"step": "H2* → H2(g)", "values": "as above"}, {"step": "H2* → 2 H*", "values": "as above"}], "acac*": [{"step": "acac* → CH3C(O)CC(CH3)O* + H*", "rev-vdW-DF2": [-0.39, 0.5, 9.4, 10.2, 10.7], "r²SCAN+rVV10": [-0.48, 0.52, 9.2, 10.0, 10.5], "optB88-vdW": [-0.36, 0.51, 9.2, 10.0, 10.6], "RPBE": [-0.46, 0.32, 11.2, 11.7, 12.0], "bonds_at_the_saddle": "C–H 1.48 Å", "log10_prefactor": 14.5}, {"step": "acac* → CH3C(CH)O* + CH3CO*", "values": "as above"}, {"step": "acac* + O* → CH3C(O)CC(CH3)O* + OH*", "rev-vdW-DF2": [-0.13, 0.83, 5.7, 7.0, 8.0], "r²SCAN+rVV10": [-0.19, 0.88, 5.2, 6.6, 7.7], "optB88-vdW": [-0.11, 0.83, 5.6, 7.0, 8.0], "RPBE": [-0.26, 0.64, 7.7, 8.8, 9.5], "bonds_at_the_saddle": "C–H 1.28 Å, H–O 1.40 Å", "log10_prefactor": 14.4}], "CO*": [{"step": "CO* → CO(g)", "values": "as above"}, {"step": "CO* → C* + O*", "rev-vdW-DF2": [1.25, 3.12, -20.5, -14.8, -10.8], "r²SCAN+rVV10": [1.18, 3.24, -21.8, -15.9, -11.8], "optB88-vdW": [1.36, 3.23, -21.7, -15.8, -11.7], "RPBE": [1.66, 3.49, -24.5, -18.1, -13.6], "bonds_at_the_saddle": "C–O 1.82 Å", "log10_prefactor": 12.6}]}, "the_precursor_alone": {"about": "One dose and purge of the precursor on the clean face at 400 °C, in rev-vdW-DF2's simulation.", "gases_given_off_less_taken_up_per_nm2": {"CO(g)": 46, "H2(g)": 26, "C2H2(g)": 14, "Ir(acac)(CO)2(g)": -12, "CH2CO(g)": 0.66}, "left_on_each_nm2": {"C*": 3.1, "CH*": 1.4, "C2*": 0.85, "CHC*": 0.3}, "one_of_its_routes": "Ir(acac)(CO)2(g) → Ir(s) + 3/2 C2H2(g) + 4 CO(g) + 2 H2(g)", "steps": [{"step": "Ir(acac)(CO)2(g) → Ir(acac)(CO)2*", "values": "as above"}, {"step": "Ir(acac)(CO)2* → Ir(acac)(CO)* + CO*", "values": "as above"}, {"step": "Ir(acac)(CO)* → Ir(acac)* + CO*", "rev-vdW-DF2": [-0.04, 0.33, 8.7, 9.2, 9.6], "r²SCAN+rVV10": [-0.18, 0.22, 9.8, 10.1, 10.4], "optB88-vdW": [0.06, 0.34, 8.5, 9.1, 9.5], "RPBE": [0.39, 0.83, 3.3, 4.8, 5.9], "bonds_at_the_saddle": "Ir–C 2.63 Å", "log10_prefactor": 12.1}, {"step": "Ir(acac)* → Ir(CH3C(O)CC(CH3)O)* + H*", "rev-vdW-DF2": [-0.18, 0.9, 5.1, 6.5, 7.6], "r²SCAN+rVV10": [-0.25, 0.91, 4.9, 6.4, 7.5], "optB88-vdW": [-0.1, 0.95, 4.4, 6.0, 7.2], "RPBE": [0.08, 1.09, 3.0, 4.9, 6.1], "bonds_at_the_saddle": "C–H 1.50 Å", "log10_prefactor": 14.4}, {"step": "Ir(CH3C(O)CC(CH3)O)* → Ir* + CH3C(O)CC(CH3)O*", "rev-vdW-DF2": [0.32, 0.93, 3.7, 5.5, 6.7], "r²SCAN+rVV10": [0.33, 0.97, 3.3, 5.1, 6.4], "optB88-vdW": [0.27, 0.83, 4.8, 6.3, 7.4], "RPBE": [0.18, 0.78, 5.3, 6.7, 7.8], "bonds_at_the_saddle": "Ir–O 2.68 Å", "log10_prefactor": 13.6}, {"step": "CH3C(O)CC(CH3)O* → CH3C(C)O* + CH3CO*", "rev-vdW-DF2": [-0.19, 0.73, 5.0, 6.3, 7.1], "r²SCAN+rVV10": [-0.17, 0.74, 4.9, 6.2, 7.1], "optB88-vdW": [-0.17, 0.83, 4.0, 5.4, 6.4], "RPBE": [-0.48, 0.88, 3.5, 5.0, 6.0], "bonds_at_the_saddle": "C–C 1.90 Å", "log10_prefactor": 12.7}, {"step": "CH3C(C)O* → CH3CO* + C*", "rev-vdW-DF2": [-0.16, 0.63, 5.1, 6.3, 7.0], "r²SCAN+rVV10": [-0.36, 0.52, 6.3, 7.2, 7.8], "optB88-vdW": [-0.11, 0.71, 4.3, 5.6, 6.5], "RPBE": [0.12, 0.95, 1.7, 3.4, 4.6], "bonds_at_the_saddle": "C–C 1.96 Å", "log10_prefactor": 11.8}, {"step": "CH3CO* → CH2CO* + H*", "times": "2", "values": "as above"}, {"step": "CH2CO* → CHCO* + H*", "times": "2", "values": "as above"}, {"step": "CHCO* → CO* + CH*", "times": "2", "values": "as above"}, {"step": "CO* → CO(g)", "times": "4", "values": "as above"}, {"step": "C* + H* → CH*", "rev-vdW-DF2": [-0.47, 0.63, 6.5, 7.6, 8.4], "r²SCAN+rVV10": [-0.37, 0.68, 6.0, 7.2, 8.1], "optB88-vdW": [-0.5, 0.66, 6.2, 7.3, 8.2], "RPBE": [-0.54, 0.62, 6.6, 7.7, 8.5], "bonds_at_the_saddle": "C–H 1.53 Å", "log10_prefactor": 13.2}, {"step": "2 CH* → C2H2*", "times": "3/2", "rev-vdW-DF2": [0.63, 1.26, -0.6, 1.8, 3.5], "r²SCAN+rVV10": [0.71, 1.31, -1.2, 1.3, 3.0], "optB88-vdW": [0.56, 1.23, -0.3, 2.0, 3.6], "RPBE": [0.58, 1.23, -0.3, 2.0, 3.6], "bonds_at_the_saddle": "C–C 2.33 Å", "log10_prefactor": 12.9}, {"step": "C2H2* → C2H2(g)", "times": "3/2", "rev-vdW-DF2": [3.06, 3.06, -14.7, -9.2, -5.3], "r²SCAN+rVV10": [3.38, 3.38, -18.1, -12.0, -7.7], "optB88-vdW": [2.89, 2.89, -13.0, -7.7, -4.0], "RPBE": [2.31, 2.31, -6.8, -2.6, 0.3], "log10_prefactor": 17.7}, {"step": "2 H* → H2*", "times": "2", "values": "as above"}, {"step": "H2* → H2(g)", "times": "2", "values": "as above"}, {"step": "Ir* → Ir(s)", "values": "as above"}]}, "by_thermodynamics": {"about": "Each reactant's most favourable overall reaction by itself or with the film, whatever its rate, among the calculated solids and this network's gases, by rev-vdW-DF2's free energy at 300 °C.", "Ir(acac)(CO)2": {"reaction": "Ir(acac)(CO)2(g) → Ir(s) + 13/4 C(s) + 2 CO2(g) + 7/4 CH4(g)", "electronic energy, and free energy at 200, 300 and 400 °C with each gas at 1 bar, in eV": {"rev-vdW-DF2": [-2.57, -4.21, -4.52, -4.82], "r²SCAN+rVV10": [-2.59, -4.23, -4.54, -4.84], "optB88-vdW": [-2.44, -4.08, -4.39, -4.69], "RPBE": [-2.17, -3.81, -4.12, -4.43]}, "agreement": "The functionals agree on the sign at 300 °C, where they differ by up to 0.42 eV, or 10% of its mean size."}, "O2": {"reaction": "Ir(s) + O2(g) → IrO2(s)", "electronic energy, and free energy at 200, 300 and 400 °C with each gas at 1 bar, in eV": {"rev-vdW-DF2": [-2.81, -1.81, -1.61, -1.41], "r²SCAN+rVV10": [-2.98, -1.98, -1.78, -1.58], "optB88-vdW": [-3.06, -2.06, -1.87, -1.67], "RPBE": [-1.8, -0.8, -0.61, -0.41]}, "agreement": "The functionals agree on the sign at 300 °C, where they differ by up to 1.26 eV, or 86% of its mean size."}, "H2": "none"}, "decomposition_in_the_gas": {"method": "Single points in Gaussian bases in our DFT code, on PBE0-D3(BJ) structures, for the single steps that a search with the learned potential OrbMol-v2 found likeliest. Saddles have transition-state theory's rates, and bonds that break without one a ceiling, from rejoining at every collision. The rates are for 10 Pa of the vapour in 100 Pa of N2, and are forward ones alone, so less is lost where the products rejoin. Surfaces, chains and routes of several steps aren't counted, and can be far faster. Against 5 measured rates of silanes' and aluminium alkyls' eliminations at high pressure, the rates were off by a mean factor of 18.1 in ωB97M-V, 19.8 in PBE0-D3(BJ) and 86.0 in r²SCAN-D4. As free-energy barriers, in ωB97M-V, 8 differences between them of over 0.2 eV (0.68 on average) were 29% off, and 100% had the right sign. So ωB97M-V missed our pass mark (tenfold, with differences under 50% off and 85% right in sign). No transition metal's rate was checked, nor the slowing at low pressure. These rates aren't in the simulation.", "Ir(acac)(CO)2": {"fastest_at_400_°C": "Ir(acac)(CO)2 → Ir(acac)(CO) + CO", "log10 of a ceiling on the calculated channels' forward rate per second at 200, 300 and 400 °C": {"ωB97M-V": [-11.7, -6.4, -2.7], "PBE0-D3(BJ)": [-14.8, -9.0, -5.0], "r²SCAN-D4": [-15.8, -9.8, -5.7], "ωB97M(2)": [-13.8, -8.1, -4.2], "CCSD(T)": [-12.9, -7.4, -3.6]}}, "O2": {"fastest_at_400_°C": "O2 → 2 O", "log10 of a ceiling on the calculated channels' forward rate per second at 200, 300 and 400 °C": {"ωB97M-V": [-48.3, -38.7, -32.0], "PBE0-D3(BJ)": [-49.1, -39.4, -32.5], "r²SCAN-D4": [-51.4, -41.2, -34.1], "ωB97M(2)": [-47.9, -38.4, -31.7], "CCSD(T)": [-45.8, -36.6, -30.2]}}, "H2": {"fastest_at_400_°C": "H2 → 2 H", "log10 of a ceiling on the calculated channels' forward rate per second at 200, 300 and 400 °C": {"ωB97M-V": [-39.8, -31.6, -25.8], "PBE0-D3(BJ)": [-38.0, -30.1, -24.5], "r²SCAN-D4": [-39.4, -31.3, -25.6], "ωB97M(2)": [-39.8, -31.6, -25.8], "CCSD(T)": [-40.2, -31.9, -26.1]}}}}, "simulated_growth": {"about": "Simulated every 25 °C. Growth is the metal's atoms a nm² in the last cycle, and counts from 0.15. It's unlimited, as in chemical vapour deposition, if it's over 30 or if a dose of the precursor by itself still deposits over a quarter as much after 200 to 1,900 s of it, on the shared steps, which lack any traps or routes that this cycle's add. That deposit may then still be changing, by tenfold or more. What one reactant deposits otherwise is named at about that share, and etching is a net loss of the metal. Such rates assume an endless supply of gas. Self-limited growth needn't be saturated, since the cycle may clear the residues that stop a reactant by itself. A window is where growth is self-limited, the metal's share of the deposit is within 9 at.% of the film's, the precursor doesn't go on depositing with its residues, and no foreign solid is named. One is named only if it's favoured at the end of every dose (in unlimited growth, of the precursor's), among the elements and the incomplete set of compounds, nearly all binary, that were calculated. The face also has to hold over one atom a nm² of each of its foreign elements, even if only in whole ligands, so a solid may be favoured within a window too. Of several, the one that gains most for each of its atoms is named, though another may be more stable. All four functionals put every checked deposition from a halide, a carbonyl or RuO4 too far uphill, by about half of its enthalpy's mean size, so a lack of growth, or etching, may be false even where they agree.", "doubt": "The precursor's carbon has no sink in the model's main runs, so any that stays shuts the face, and limits the growth by assumption. A lack of deposition by the precursor alone, or a window's upper end, is therefore no sign that it's stable. In the other limit, if its carbon can also become graphite with no barrier, which may be too easy, the precursor alone first goes on depositing at 175 °C in rev-vdW-DF2. Only bare C atoms and chains become graphite, so any other fragments can jam the face, and delay that by over 100 K. IrO2 or IrO3 leaves as fast as its vapour pressure in the model allows at 325 to 650 °C in rev-vdW-DF2; 500 to 650 °C in r²SCAN+rVV10; 325 to 650 °C in optB88-vdW. That rate is an upper bound, and the pressure can be several powers of ten off, so any etching, onset or end of growth there is unsure. Up to 400 °C the film is etched as IrO3 in only some functionals (50 to 400 °C in RPBE), so that may be their error. At 50 °C that gas's vapour pressure is about 1e-21 Pa in rev-vdW-DF2, 1e-30 Pa in r²SCAN+rVV10, 1e-22 Pa in optB88-vdW and 1e2 Pa in RPBE. Whether rev-vdW-DF2 has a window rests on which adsorbates are assumed to crowd each other.", "rev-vdW-DF2": {"outcomes": {"50 to 100 °C": "no growth of Ir", "125 to 300 °C": "self-limited growth", "325 to 400 °C": "unlimited growth, with solid C favoured", "425 to 650 °C": "etching"}, "°C": [100, 150, 200, 250, 300, 350, 400], "Ir in a cycle": [0.038, 1.2, 2.2, 3.4, 3.7, 4.4, 4.8], "Ir from the precursor alone, with no sink for its carbon": [0, 0.015, 0, 0.018, 0.36, 2.4, 8.9], "Ir from the precursor alone, if its residues can form solids, and its carbon graphite, with no barrier": [0, 0.11, 1.5, 22, 220, 1600, 8200], "earlier_cycles_that_did_grow_where_the_last_doesn't,_if_ten_or_more": {"100 °C": 10}, "C left in broken ligands by its first dose": [6.7, 5.9, 7.4, 13, 13, 8.8, 6.8], "at_100_°C_where_the_cycles_give_no_growth": {"left_on_each_nm2": {"CH3C(O)O*": 6.2, "O*": 0.96, "H*": 0.15}, "most_limiting_step": "CH3C(O)O* → CH2C(O)O* + H*, in the dose and purge of O2. Its barrier on the bare face is 1.30 eV. Made ten times faster both ways, it raises the growth a few cycles later from 0.038 to 0.26, the most of 31 tried that pile up no residue. Over the last 20 of 200 more cycles the mean growth is 0.29 with that haste, and 0.038 without."}}, "r²SCAN+rVV10": {"outcomes": {"50 to 100 °C": "no growth of Ir", "125 to 350 °C": "self-limited growth", "375 to 650 °C": "unlimited growth, with solid C favoured"}, "°C": [100, 150, 200, 250, 300, 350, 400], "Ir in a cycle": [0.1, 1.4, 1.6, 2.8, 3.4, 4.1, 10], "Ir from the precursor alone, with no sink for its carbon": [0, 0.0058, 0, 0, 0.11, 0.95, 7.5], "Ir from the precursor alone, if its residues can form solids, and its carbon graphite, with no barrier": [0, 0.021, 0.37, 4.4, 47, 370, 2200], "earlier_cycles_that_did_grow_where_the_last_doesn't,_if_ten_or_more": {"100 °C": 12}, "C left in broken ligands by its first dose": [7.5, 6.3, 5.0, 8.2, 10, 9.7, 8.7], "at_100_°C_where_the_cycles_give_no_growth": {"left_on_each_nm2": {"CH3C(O)O*": 5.9, "H*": 3.6, "O*": 2.6, "CH*": 0.28}, "most_limiting_step": "CH3C(O)O* → CH2C(O)O* + H*, in the dose and purge of O2. Its barrier on the bare face is 1.21 eV. Made ten times faster both ways, it raises the growth a few cycles later from 0.1 to 0.61, the most of 31 tried that pile up no residue. Over the last 20 of 200 more cycles the mean growth is 0.62 with that haste, and 0.1 without."}}, "optB88-vdW": {"outcomes": {"50 °C": "no growth of Ir, with solid C favoured", "75 °C": "no growth of Ir", "100 to 125 °C": "no growth of Ir, with solid C favoured", "150 °C": "no growth of Ir", "175 to 325 °C": "self-limited growth", "350 to 475 °C": "unlimited growth, with solid C favoured", "500 to 650 °C": "etching"}, "°C": [100, 150, 200, 250, 300, 350, 400], "Ir in a cycle": [0, 0.12, 1.9, 3.6, 3.7, 4.2, 7.5], "Ir from the precursor alone, with no sink for its carbon": [0, 0.008, 0, 0.0073, 0.21, 1.9, 8.3], "Ir from the precursor alone, if its residues can form solids, and its carbon graphite, with no barrier": [0, 0.12, 2.1, 33, 340, 2400, 12000], "earlier_cycles_that_did_grow_where_the_last_doesn't,_if_ten_or_more": {"150 °C": 15}, "C left in broken ligands by its first dose": [7.3, 6.3, 11, 16, 16, 12, 5.7], "at_150_°C_where_the_cycles_give_no_growth": {"left_on_each_nm2": {"CH3C(O)O*": 5.9, "O*": 0.052}, "most_limiting_step": "CH3C(O)O* → CH2C(O)O* + H*, in the dose and purge of O2. Its barrier on the bare face is 1.42 eV. Made ten times faster both ways, it raises the growth a few cycles later from 0.12 to 0.72, the most of 33 tried that pile up no residue. Over the last 20 of 200 more cycles the mean growth is 0.76 with that haste, and 0.12 without."}}, "RPBE": {"outcomes": {"50 to 650 °C": "etching"}, "°C": [100, 150, 200, 250, 300, 350, 400], "Ir in a cycle": [-40, -280, -1300, -4600, -12000, -26000, -49000], "Ir from the precursor alone, with no sink for its carbon": [0, 0, 0, 0, 0, 0, 0], "Ir from the precursor alone, if its residues can form solids, and its carbon graphite, with no barrier": [0, 0.0072, 0.036, 0.32, 0.53, 0.47, 0.38], "C left in broken ligands by its first dose": [0, 0.23, 0.91, 0.76, 0.98, 0.93, 0.73]}, "rev-vdW-DF2, if every adsorbate crowds every other": {"50 to 125 °C": "no growth of Ir, with solid C favoured", "150 to 300 °C": "self-limited growth, with solid C favoured", "325 to 425 °C": "unlimited growth, with solid C favoured", "450 to 650 °C": "etching"}}, "one_simulated_cycle": {"about": "Cycle 3 of rev-vdW-DF2's simulation at 225 °C, on each nm². Only the largest amounts are given.", "doses": [{"dose": "Ir(acac)(CO)2", "gases_given_off_less_taken_up": {"CO(g)": 9.9, "H2(g)": 5.5, "Ir(acac)(CO)2(g)": -3.1}, "left_after_its_purge": {"CH*": 4.6, "CH3C(C)O*": 2.0, "CCO*": 0.54, "CH2C*": 0.069, "CO*": 0.062}}, {"dose": "O2", "gases_given_off_less_taken_up": {"O2(g)": -19, "CO2(g)": 12, "H2O(g)": 5.4}, "left_after_its_purge": {"O*": 11}}, {"dose": "H2", "gases_given_off_less_taken_up": {"H2(g)": -11, "H2O(g)": 11}, "left_after_its_purge": {}}]}, "simulated_window_up_to_400_°C": {"rev-vdW-DF2": "125 to 300 °C", "r²SCAN+rVV10": "125 to 350 °C", "optB88-vdW": "175 to 325 °C", "RPBE": "none", "agreement": "The functionals disagree on whether there is one.", "rev-vdW-DF2, if every adsorbate crowds every other": "none", "rev-vdW-DF2, if the steps whose tops weren't found have no barrier": "125 to 300 °C", "what the precursor's own deposition leaves of each window if its carbon can also become graphite with no barrier": {"rev-vdW-DF2": "125 to 175 °C", "r²SCAN+rVV10": "125 to 200 °C", "optB88-vdW": "none"}, "caveat": "Within rev-vdW-DF2's window, a long dose of the precursor by itself favours solid C. It might go on decomposing on that solid, which the model can't show, so a real window may end far lower.", "solids_within_a_cycle": "At 225 °C rev-vdW-DF2 favours solid C after Ir(acac)(CO)2, by 0.89 eV an atom; and IrO2 after O2, by 0.47 eV an atom. The model keeps such atoms on top, for another dose to remove, so a real film may be less pure, or that solid."}}